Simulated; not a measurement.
{"formula": "TiO2", "space_group": "Pbca", "property": "electronic permittivity and Born charges", "method": {"name": "HSE06 perturbation theory, with the ions held, on the structure from r²SCAN", "program": "dft", "known_error": "In our tests of HSE06 on 19 crystals without moments, the electronic permittivity was typically 2% from the measured one, and at worst 35% too low."}, "notes": ["The indices and the reflectance, at normal incidence, hold well below the gap and above the vibrations, and the polarisability is by Clausius and Mossotti's relation. A single permittivity is a mean over directions, and the single index and the reflectance follow from the mean electronic permittivity. The principal indices are listed lowest first, and the birefringence is their spread.", "Tensors have x along a and y in the plane of a and b, and a Born tensor is that of the atom at its site's listed position, with a row for each direction of the field. An element's sites are numbered in the structure's order.", "The structure's stability wasn't tested in HSE06.", "The remaining notes are on the crystal's structure and ground state.", "The gap in r²SCAN is typically 20 to 30% too narrow, by our tests."], "values": {"electronic_permittivity": 5.59, "refractive_index": 2.37, "principal_refractive_indices": [2.331, 2.339, 2.426], "birefringence": 0.095, "reflectance_below_the_gap": 0.165, "electronic_polarisability_Å3_per_formula_unit": 4.65, "electronic_permittivity_tensor": [[5.47, 0, 0], [0, 5.88, 0], [0, 0, 5.43]], "born_charges_e": [{"site": "Ti", "mean": 6.01, "tensor": [[5.8, -0.27, 1.04], [-0.03, 6.42, 0.04], [0.77, 0, 5.83]]}, {"site": "O1", "mean": -3.05, "tensor": [[-3.35, 1.18, -0.06], [1.43, -3.1, 1.41], [-0.04, 1.25, -2.7]]}, {"site": "O2", "mean": -2.96, "tensor": [[-2.45, 0.01, 0.79], [0.12, -3.32, 1.73], [0.71, 1.73, -3.12]]}]}, "measured": ["Measured on TiO2 (rutile, P42/mnm): electronic permittivity 7.37 (weighted mean over directions).", "Measured on TiO2 (rutile, P42/mnm): electronic permittivity 7 (single crystal, direction not clearly stated).", "Measured: refractive index 2.6 (brookite, at 500 nm).", "Measured: refractive index 2.63 (brookite).", "Measured: refractive index 2.583 (brookite, single crystal, lower of two listed indices).", "Measured: size of the birefringence 0.117 (brookite, single crystal, at 589 nm, natural mineral, gamma minus alpha).", "Measured: size of the birefringence 0.12 (brookite)."], "structure": {"cell": {"a": 5.136, "b": 9.188, "c": 5.453}, "sites": [["Ti", "8c", 0.1382, 0.129, 0.0945], ["O", "8c", 0.0354, 0.7303, 0.11], ["O", "8c", 0.1829, 0.5102, 0.3509]], "relaxed_in": "r²SCAN", "starting_structure": "a measured one from the Crystallography Open Database"}, "ground_state": {"method": "r²SCAN", "program": "dft", "energy_above_hull_meV_per_atom": 0, "magnetic_order": "none"}, "run_times": {"this_property": ["HSE06 single point (24 atoms, 18 k-points): 29 s on 16 vCPUs (AMD EPYC).", "HSE06 DFPT permittivity and Born charges with their ground state (24 atoms, 18 k-points): 11 min on 16 vCPUs (AMD EPYC).", "Together these used 3.0 vCPU-hours."]}}